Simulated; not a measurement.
{"formula": "SrCuMnSe3", "space_group": "Cmcm", "property": "plasma frequency and Fermi velocity", "method": {"name": "r²SCAN", "program": "The DFT code and BoltzTraP2 26.3.1", "known_error": "In our tests on 28 metals, its plasma frequencies missed the measured ones by 13% in the median and were mostly too high, most of all in the magnets Fe and FeSn, at 1.7 and 2.6 times the measured."}, "notes": ["BoltzTraP2 interpolated the bands from 168 irreducible k-points. The sums over the Fermi surface are at 300 K, without spin–orbit coupling. The plasma frequency is Drude's, unscreened. All electrons are taken to have one mean free path λ, which isn't calculated. Correlations that make electrons heavier are left out.", "These are the figures of the magnetic order that is given, and can change much with that order.", "The remaining notes are on the crystal's structure and ground state.", "Without a U, r²SCAN can turn an insulating sulfide or selenide with moments into a metal, as r²SCAN did GaV₄S₈ in our tests, though most such metals had no gap in HSE06 either.", "r²SCAN can give a metal moments that are too large, or that the real one lacks, and can choose the wrong order."], "values": {"plasma_frequency_eV": 1.86, "rms_fermi_velocity_1e5_m_per_s": 2.52, "resistivity_times_mean_free_path_1e-16_ohm_m2": 38.5, "lowest_plasma_frequency_eV": 1.58, "highest_plasma_frequency_eV": 2.1, "resistivity_times_mean_free_path_along_best_axis_1e-16_ohm_m2": 31.2, "resistivity_times_mean_free_path_along_worst_axis_1e-16_ohm_m2": 50.6, "spin_polarisation_of_current_percent": 94}, "structure": {"cell": {"a": 3.98, "b": 13.254, "c": 9.942}, "sites": [["Sr", "4c", 0, 0.2475, 0.25], ["Cu", "4c", 0, 0.5345, 0.25], ["Mn", "4a", 0, 0, 0], ["Se", "4c", 0, 0.9319, 0.25], ["Se", "8f", 0, 0.3655, 0.5479]], "relaxed_in": "r²SCAN", "starting_structure": "a calculated one from the Alexandria database"}, "ground_state": {"method": "r²SCAN", "program": "dft", "energy_above_hull_meV_per_atom": 63, "magnetic_order": "ferromagnetic"}, "notes_on_the_results": {"notes": ["The plasma frequency is 2.10 eV along a, 1.85 along b and 1.58 along c, with a root mean square of 1.86.", "The resistivity times λ is 31.2 × 10⁻¹⁶ Ω m² along a, 38.3 along b and 50.6 along c, with a harmonic mean of 38.5.", "The mean plasma frequency is 1.83 eV for the majority spin and 0.33 eV for the minority spin, which add in squares. In these sums the two spins have 0.43 and 0.02 states per eV and atom, with root-mean-square velocities of 2.54 and 2.08 × 10⁵ m/s. With one relaxation time, the current's spin polarisation is 94%, in favour of the majority spin."]}, "run_times": {"this_property": ["r²SCAN single point with band energies, 3 runs (12 atoms, 640 k-points, spin-polarised): from 42 s (bands at 66 k-points) to 68 s (bands at 320 k-points) on 16 vCPUs (AMD EPYC), summing to 2.8 min.", "BoltzTraP2, band interpolation and Boltzmann transport, 2 runs (12 atoms, 12 bands): 4 s (66 irreducible k-points) and 4 s (168 irreducible k-points) on 4 vCPUs (AMD EPYC).", "Together these used 46 vCPU-minutes."]}}